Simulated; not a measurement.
{"formula": "Ag2SnF8", "space_group": "C2/m", "property": "lattice thermal conductivity", "of": {"temperature_K": 300}, "method": {"name": "harmonic phonons by finite displacements in r²SCAN", "program": "Our DFT code for the forces and phonopy 4.13 for the interpolation, with our own scripts for the force constants and sums", "known_error": "In our tests of r²SCAN, 11 of 136 crystals with a measured structure had an imaginary mode, and in 7 crystals whose lowest mode was at 20i to 73i cm⁻¹, VASP's lay within 9 cm⁻¹ of it."}, "notes": ["Wavevectors q are in the reciprocal axes of the conventional cell.", "The values leave out spin–orbit coupling.", "The remaining notes are on the crystal's structure and ground state.", "r²SCAN can choose the wrong magnetic order, or give one to a crystal that really has none."], "caution": "Some of these results are doubtful; see the notes after them.", "values": {"conductivity_W_per_m_K": null}, "structure": {"cell": {"a": 9.144, "b": 7.233, "c": 4.759, "beta": 101.72}, "sites": [["Ag", "4i", 0.359, 0, 0.7135], ["Sn", "2a", 0, 0, 0], ["F", "4i", 0.1289, 0, 0.7099], ["F", "4i", 0.4163, 0, 0.2379], ["F", "8j", 0.1312, 0.1904, 0.2151]], "relaxed_in": "r²SCAN", "starting_structure": "a calculated one from the Alexandria database"}, "ground_state": {"method": "r²SCAN", "program": "our DFT code", "energy_above_hull_meV_per_atom": 33, "magnetic_order": "antiferromagnetic"}, "notes_on_the_results": {"notes": ["No conductivity was calculated, since the Boltzmann equation needs every phonon to be real.", "There are imaginary modes at 1 of the 6 wavevectors that were calculated. The lowest calculated mode is 26i cm⁻¹ at q = (0, 0, 1/2). It has 100% of its kinetic energy on F. F moves furthest. So the crystal would distort at 0 K, unless zero-point motion prevents it. Heat can make such a structure stable, which harmonic phonons can't show.", "The remaining notes are on the crystal's structure and ground state.", "In rougher runs, whose k-points may differ, another magnetic order lies only 1.1 meV per Ag above the one that is given, and has a gap in r²SCAN that is about 0.3 eV narrower.", "Without a U, the gap in r²SCAN of a compound with moments on an open d shell can be several times too narrow."]}, "run_times": {"this_property": ["Our DFT code, r²SCAN single point, 92 runs (spin-polarised): from 23 s (22 atoms, 192 k-points) to 2.2 min (44 atoms, 96 k-points) on 16 vCPUs (AMD EPYC), summing to 1.8 h.", "Our DFT code, PBEsol+U single point, 4 runs (22 atoms, spin-polarised): from 8 s (18 k-points, light settings) to 14 s (36 k-points) on 4 vCPUs (AMD EPYC), summing to 39 s.", "Our DFT code, PBEsol+U single point (22 atoms, 5×5×5 k-mesh, spin-polarised): 14 s on 16 vCPUs (AMD EPYC).", "Our DFT code, PBEsol+U search for the lowest filling of the orbitals, 2 runs (22 atoms, spin-polarised, light settings): 7 s (2×2×2 k-mesh) and 10 s (12 k-points) on 4 vCPUs (AMD EPYC).", "Our DFT code, PBEsol+U relaxation, 2 runs (22 atoms, 36 k-points, spin-polarised): 9 s (2 steps) and 17 s (10 steps) on 16 vCPUs (AMD EPYC).", "Our DFT code, PBEsol+U single point with band energies, 3 runs (22 atoms, 5×5×5 k-mesh, spin-polarised): from 15 s (bands at 26 k-points) to 26 s (bands at 77 k-points) on 16 vCPUs (AMD EPYC), summing to 60 s.", "Our DFT code, PBEsol+U DFPT permittivity and Born charges with their ground state (22 atoms, 45 k-points, further k-points of its own for the field's response, spin-polarised): 42 s on 16 vCPUs (AMD EPYC).", "phonopy, phonon spectrum and thermal properties from given force constants (11 atoms): 5 s on 4 vCPUs (AMD EPYC).", "phonopy, phonon density of states from given force constants (11 atoms): 3 s on 4 vCPUs (AMD EPYC).", "Together these used 29 vCPU-hours."]}}